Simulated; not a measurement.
{"film": "amorphous In–Zn oxide (In:Zn = 1:5)", "defect": "one added H", "method": "Plane-wave PAW DFT in VASP 6.6.1, with the potentials In_d, Ga_d_GW, Zn, O and H, at 450 eV, in a periodic amorphous cell of about 72 metal atoms, made self-consistent at the one k-point (¼, ¼, ¼). Each run begins with a rough one in PBEsol, which in a charged cell gives a BRMIX warning, as it starts from neutral atoms. Every run is a single point at a structure that r²SCAN relaxed in our DFT code, in a cell that a learned potential had quenched. A defect's structure is a minimum from a search about one site. It needn't be the lowest there, nor its charge the stable one. The cell has one defect for about 100 O, and a uniform background cancels any charge. Its O are matched to the perfect film's by the least movement, which also names any vacant site, and a distance from the defect is from the nearest of that site and its H. r²SCAN and LAK are meta-GGAs, and HSE06 is a screened hybrid. A quadrupole coupling, as NMR sees it, is C_Q = eQV_zz/h, where V_zz is the largest principal value in size of the electric field gradient at the nucleus, with the atoms at rest and no spin. η is that tensor's asymmetry, from 0 to 1, and near 1 the sign of C_Q means little. Q is 2.85783 for ²H, −25.58 for ¹⁷O, 772 for ¹¹⁵In, 107 for ⁷¹Ga and 122 for ⁶⁷Zn, in mb (Pyykkö, Mol. Phys. 116, 1328, 2018), the last good to 8%. The cores are frozen, so their polarisation is left out. The atoms described are any H, any hydroxyl's O, the nearest metal to any H on metal and, where electrons are trapped, the nearby metal or pair of metals whose spheres gain most s electrons in r²SCAN. Beside an H, those must also match the metals that hold the electrons in our DFT code. If that leaves no O or no metal, the most changed one is added, which is that within 4 Å whose 1s level the defect moves most, up or down. In, Ga and Zn count as bonded to O within 2.65, 2.35 and 2.5 Å, and to H within 2.45, 2.2 and 2.25, and H to O within 1.3.", "film's_making": "The film is modelled by 6 cubic, periodic and stoichiometric cells of 150 atoms, with no surface and no hydrogen of their own. A learned potential cooled each from a melt, at 30 K/ps from 1,900 to 700 K, at no pressure. Most compositions were cooled more slowly, but those like this one then tend to crystallise. 2 more of this film's cells were dropped for beginning to crystallise. r²SCAN relaxed the cells to zero pressure, though a cube keeps a shear stress of about 1 GPa, and aged them: it put a vacancy (neutral, and +2) or a proton at each O, or a hydride beside each metal atom, relaxed, undid that and relaxed again, and kept any form that was over 0.04 eV lower with no O–O or metal–metal bond. A wider search can still find lower ones. A sputtered or ALD film isn't made so, and its structure may differ.", "known_errors": "Against PySCF's r²SCAN with all electrons in 11 small molecules, the gradients at In, Ga and Zn were on average 10 to 12% too small with the usual potentials, and 2 to 4% with semicore ones, which free the next s and p shells. With either they were about 4% too small at O, and 3% too large at H. In four cells of amorphous InGaZnO₄, semicore potentials raised In's by 10%, Ga's by 9% and Zn's by 4%. No value here is corrected for that. In five defects' cells with the usual potentials, a cutoff of 600 eV or four k-points moved an element's in r²SCAN by under 1% on average. No larger cell was tried, and no second code has repeated a film.", "lab_check": "Against seven measured couplings of Zn, Ga and O in crystalline oxides and hydroxides, r²SCAN's median miss was 20%, which misses our bar of 15%, LAK's 20% and HSE06's 18%. r²SCAN's were 20 to 26% too small at three Ga, 43% at the one Zn, and up to 17% too large at three O. With semicore potentials, which we tried afterwards, its median miss was 18%. We found none at In or H, or in a film.", "series": "Quadrupole couplings: added H atoms in amorphous In–Zn oxide (In:Zn = 1:5)", "cell": {"name": "cell 1, site 141", "atoms_with_no_defect": "In12 Zn60 O78", "side_Å": 12.31, "film's_density_g/cm³": 5.92}, "charge": "−1", "hydrogen_is": "H on metal", "atoms_within_4_Å_of_the_defect_or_described_below,_by_their_numbers_in_this_cell,_xyz_in_Å": "H 150: 0.00 0.00 0.00; Zn 19: 0.52 -0.75 -1.38; Zn 25: -1.57 0.42 0.38; O 141: 1.37 -1.10 1.46; O 96: -0.75 0.35 -2.47; O 95: -1.16 2.39 0.08; In 10: 1.59 0.91 1.96; O 110: -1.61 -0.09 2.31; In 2: -0.35 -1.90 2.26; Zn 66: -0.61 2.25 -1.89; O 115: -1.89 -2.34 0.69; O 102: 2.47 1.89 0.30; O 91: 2.52 -0.82 -1.73; O 132: 0.52 -2.73 -1.64; O 86: -3.24 0.00 -0.54; O 127: 0.30 2.39 2.61; Zn 21: 3.49 0.37 -0.54; Zn 16: -0.22 3.71 1.21; In 5: -1.38 -3.52 -0.98; O 117: 1.13 2.89 -2.40; In 11: -2.88 -0.11 -2.68; Zn 55: -1.55 1.66 3.25", "about_this_form": ["This form came from a search for H on metal, which usually isn't the lowest at this charge: in r²SCAN a hydroxyl beside a metal–metal bond is often lower."], "nuclei": [{"nucleus": "²H of atom 150", "is": "an H on metal", "neighbours_(and_how_many_O_each_metal_has)": "Zn at 1.66 Å (3 O), Zn at 1.67 Å (3 O); nearest O at 2.29 and 2.61 Å", "C_Q_MHz": {"r²SCAN": 0.066, "LAK": 0.067, "HSE06": 0.069}, "η": {"r²SCAN": 0.45, "LAK": 0.46, "HSE06": 0.45}}, {"nucleus": "¹⁷O of atom 96", "is": "the most changed O within 4 Å", "neighbours_(and_how_many_O_each_metal_has)": "Zn at 2.00 Å (4 O), Zn at 2.00 Å (3 O), Zn at 2.03 Å (4 O), In at 2.19 Å (6 O)", "from_the_defect_Å": 2.61, "in_the_perfect_film": "Zn at 1.90 Å (4 O), Zn at 2.02 Å (4 O), Zn at 2.04 Å (4 O), In at 2.23 Å (6 O)", "moved_from_there_Å": 0.92, "in_the_perfect_film_in_r²SCAN": {"C_Q_MHz": -2.45, "η": 0.15}, "C_Q_MHz": {"r²SCAN": 1.95, "LAK": 1.88, "HSE06": 2.0}, "η": {"r²SCAN": 0.74, "LAK": 0.75, "HSE06": 0.73}}, {"nucleus": "⁶⁷Zn of atom 19", "is": "the nearest metal to an H on metal", "neighbours": "O at 1.99, 2.00 and 2.04 Å; H at 1.66 Å; nearest metal Zn at 2.97 Å", "from_the_defect_Å": 1.66, "in_the_perfect_film": "O at 1.90, 2.01, 2.02 and 2.11 Å; nearest metal Zn at 2.79 Å", "moved_from_there_Å": 0.37, "in_the_perfect_film_in_r²SCAN": {"C_Q_MHz": -25.0, "η": 0.58}, "C_Q_MHz": {"r²SCAN": -18.1, "LAK": -18.5, "HSE06": -18.8}, "η": {"r²SCAN": 0.48, "LAK": 0.49, "HSE06": 0.47}}], "other_atoms_within_4_Å": {"columns": "the atom (and its neighbours), its distance from the defect in Å, C_Q in MHz in the perfect film in r²SCAN, the same here in r²SCAN, LAK and HSE06, and η here in r²SCAN", "rows": ["Zn 25 (3 O and 1 H, was 4 O) 1.67 25.3 13.8 14.0 13.8 0.78", "O 141 (In3) 2.28 3.40 4.39 4.19 4.60 0.39", "O 95 (Zn4) 2.66 3.01 3.20 3.10 3.25 0.51", "In 10 (5 O) 2.68 284 293 292 307 0.35", "O 110 (InZn3) 2.82 1.94 -2.10 -2.00 -2.29 0.74", "In 2 (5 O) 2.97 288 248 242 262 0.60", "Zn 66 (4 O) 3.00 22.5 17.4 17.6 17.8 0.57", "O 115 (In2Zn2) 3.08 3.40 3.55 3.42 3.69 0.51", "O 102 (InZn3) 3.13 -1.95 -1.94 -1.79 -2.13 0.52", "O 91 (InZn3) 3.17 -0.78 -0.50 -0.47 -0.50 0.68", "O 132 (In2Zn2) 3.23 -2.80 -2.31 -2.12 -2.57 0.53", "O 86 (In2Zn2) 3.29 1.62 2.31 2.17 2.44 0.47", "O 127 (InZn3) 3.55 -2.72 -2.48 -2.30 -2.66 0.17", "Zn 21 (4 O) 3.55 -19.2 -18.5 -18.8 -19.2 0.90", "Zn 16 (4 O) 3.90 14.0 13.3 13.7 13.6 0.95", "In 5 (5 O) 3.91 103 102 100 109 0.82", "O 117 (Zn3) 3.93 2.97 3.04 2.87 3.15 0.34", "In 11 (6 O) 3.94 178 146 145 154 0.81", "Zn 55 (5 O) 3.96 -20.4 20.1 20.6 20.3 0.92"]}, "run_times": ["r²SCAN ground state, with core levels and field gradients, in VASP, 2 runs (150 to 151 atoms): 339 to 479 s each on 16 vCPUs (AMD EPYC).", "LAK ground state, with core levels and field gradients, in VASP (151 atoms): 751 s on 16 vCPUs (AMD EPYC).", "HSE06 ground state, with core levels and field gradients, in VASP (151 atoms): 2,201 s on 16 vCPUs (AMD EPYC)."]}